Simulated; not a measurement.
{"formula": "C15H11NO2S", "space_group": "P-1", "property": "Bader charges", "method": {"name": "r²SCAN+rVV10, with Bader's analysis of the density", "program": "our DFT code", "known_error": "In our tests on over 100 crystals, our DFT code's and VASP's mean charges of an element differed by 0.01 e in the median, and by about 0.3 e at most, in perchlorates, where our DFT code's match a calculation with all the electrons."}, "notes": ["Sites are numbered by element in the order of the structure's list, and are given only where an element's atoms differ by 0.05 e or more.", "A Bader charge is not an oxidation state: in a salt it's usually smaller, and in an alloy it also counts how the atoms share the space.", "Our own script averages the atoms' charges, and gives any maximum of the density on a bond between two like atoms of a non-metal or metalloid to those atoms.", "The remaining notes are on the crystal's structure and ground state.", "In a crystal of molecules, the gap in r²SCAN+rVV10 was typically 35 to 45% narrower than by G₀W₀ in our tests."], "values": {"mean_charges_e": {"C": 0.16, "H": 0.07, "O": -1.2, "N": -1.29, "S": 0.51}, "charges_of_unlike_sites_e": {"C1": -0.03, "C2": -0.04, "C3": -0.05, "C4": -0.01, "C5": -0.04, "C6": -0.01, "C7": -0.02, "C8": -0.17, "C9": -0.02, "C10": -0.04, "C11": 1.46, "C12": -0.03, "C13": -0.01, "C14": -0.05, "C15": 1.45, "H1": 0.04, "H2": 0.1, "H3": 0.07, "H4": 0.08, "H5": 0.06, "H6": 0.12, "H7": 0.04, "H8": 0.08, "H9": 0.04, "H10": 0.04, "H11": 0.1}, "mean_basin_volumes_Å3": {"C": 10.0, "H": 6.6, "O": 18.9, "N": 11.3, "S": 24.1}}, "structure": {"cell": {"a": 6.931, "b": 8.091, "c": 11.463, "alpha": 103.42, "beta": 100.42, "gamma": 99.89}, "sites": [["C", "2i", 0.0584, 0.2834, 0.4919], ["C", "2i", 0.0773, 0.0847, 0.2631], ["C", "2i", 0.0911, 0.9528, 0.6897], ["C", "2i", 0.1035, 0.8544, 0.5749], ["C", "2i", 0.1402, 0.5975, 0.8412], ["C", "2i", 0.1427, 0.4389, 0.8695], ["C", "2i", 0.2266, 0.3241, 0.4456], ["C", "2i", 0.2359, 0.2251, 0.3304], ["C", "2i", 0.2271, 0.7559, 0.9299], ["C", "2i", 0.2348, 0.4462, 0.9887], ["C", "2i", 0.2643, 0.3032, 0.0452], ["C", "2i", 0.2836, 0.8971, 0.5236], ["C", "2i", 0.3186, 0.762, 0.0502], ["C", "2i", 0.3205, 0.6045, 0.0773], ["C", "2i", 0.4058, 0.5686, 0.1946], ["H", "2i", 0.0527, 0.361, 0.5817], ["H", "2i", 0.0834, 0.0088, 0.1731], ["H", "2i", 0.0706, 0.5995, 0.7489], ["H", "2i", 0.076, 0.3151, 0.8012], ["H", "2i", 0.2161, 0.06, 0.7429], ["H", "2i", 0.223, 0.8766, 0.9056], ["H", "2i", 0.2453, 0.9529, 0.4465], ["H", "2i", 0.3499, 0.4315, 0.4996], ["H", "2i", 0.3379, 0.7808, 0.4877], ["H", "2i", 0.4053, 0.993, 0.5926], ["H", "2i", 0.3855, 0.8859, 0.1186], ["O", "2i", 0.2126, 0.1477, 0.9995], ["O", "2i", 0.4897, 0.67, 0.2932], ["N", "2i", 0.3689, 0.3846, 0.1687], ["S", "2i", 0.4515, 0.2745, 0.2709]], "relaxed_in": "r²SCAN+rVV10", "starting_structure": "a measured one from the Crystallography Open Database"}, "ground_state": {"method": "r²SCAN+rVV10", "program": "our DFT code", "energy_above_hull_meV_per_atom": 209, "magnetic_order": "none"}, "notes_on_the_results": {"notes": ["The remaining notes are on the crystal's structure and ground state.", "Its volume ends 7% smaller than in the measured structure from which it began. The calculation leaves out thermal and zero-point expansion."]}, "run_times": {"this_property": ["Our DFT code, r²SCAN+rVV10 single point with Bader charges (60 atoms, 72 k-points): 62 s on 16 vCPUs (AMD EPYC)."]}}